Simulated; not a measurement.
{"formula": "Sr6Y3Cu8FeO22", "space_group": "P2/m", "property": "orbital make-up of the electronic states", "method": {"name": "r²SCAN+U (U = 2.5 eV on Fe), with Löwdin's projections of the states", "program": "our DFT code", "known_error": "In our tests on eleven compounds of Cr to Ni, VASP's U, which acts on other orbitals than our DFT code's, gave the d states 1 to 9 points more of the valence edge, in one made the lowest empty state another band's, and moved the d states' centre up by up to 0.4 eV and the anion's p down by up to 0.6 in the five where those were compared, while another choice of orbitals often changes a share by 10 to 60% of itself."}, "notes": ["Our DFT code projects the states on free atoms' orbitals, made orthogonal by Löwdin's method, and our own script averages over energy, so counts and shares are approximate.", "The remaining notes are on the crystal's structure and ground state.", "r²SCAN+U can choose the wrong magnetic order, or give one to a crystal that really has none."], "caution": "The crystal's structure or ground state is in some doubt; see the notes after the results.", "values": {"filled_shells": null, "shares_at_the_fermi_level_percent": null}, "structure": {"cell": {"a": 11.508, "b": 3.736, "c": 11.968, "beta": 108.69}, "sites": [["Sr", "2m", 0.1069, 0, 0.3268], ["Sr", "2m", 0.2217, 0, 0.6731], ["Sr", "2m", 0.4383, 0, 0.3169], ["Y", "1a", 0, 0, 0], ["Y", "2m", 0.333, 0, 0.9973], ["Cu", "2n", 0.1158, 0.5, 0.8485], ["Cu", "2n", 0.2167, 0.5, 0.1502], ["Cu", "2n", 0.3379, 0.5, 0.5003], ["Cu", "2n", 0.4498, 0.5, 0.8479], ["Fe", "1f", 0, 0.5, 0.5], ["O", "1c", 0, 0, 0.5], ["O", "1h", 0.5, 0.5, 0.5], ["O", "2m", 0.125, 0, 0.8769], ["O", "2m", 0.21, 0, 0.1269], ["O", "2m", 0.4601, 0, 0.875], ["O", "2n", 0.0449, 0.5, 0.1277], ["O", "2n", 0.0548, 0.5, 0.6666], ["O", "2n", 0.1796, 0.5, 0.5008], ["O", "2n", 0.2816, 0.5, 0.3378], ["O", "2n", 0.2904, 0.5, 0.8695], ["O", "2n", 0.3734, 0.5, 0.1258], ["O", "2n", 0.3908, 0.5, 0.6629]], "relaxed_in": "r²SCAN+U (U = 2.5 eV on Fe)", "starting_structure": "a calculated one from the Materials Project"}, "ground_state": {"method": "r²SCAN+U", "program": "our DFT code", "energy_above_hull_meV_per_atom": 21, "magnetic_order": "antiferromagnetic"}, "notes_on_the_results": {"notes": ["A run for this analysis departs from the ground state's: a moment differs by 0.23 μB. So one of the two isn't converged, or they are in different states. For that reason its figures, which follow, don't count as the crystal's values. Filled states per atom, of the shells that this analysis covers, with their centre, and in brackets their mean energies around the 10% and the 90% mark: Y 4d, 1.2 electrons at −3.91 eV (−6.02 to −1.70); Cu 3d, 9.1 electrons at −3.07 eV (−5.39 to −1.11); Fe 3d, 5.6 electrons at −6.01 eV (−7.25 to −2.13); O 2p, 5.1 electrons at −3.11 eV (−5.75 to −0.99). Energies are from the Fermi level, and states are counted down to −12 eV. A shell may have gaps between its marks, and a little weight in a distant band can pull either one far out. The d shell of Y is wide enough to take in part of its neighbours' states, so its count can be too high. The U lowers the filled states of the shell that it acts on and raises the empty ones, so these figures depend on its size.", "A run for this analysis departs from the ground state's: a moment differs by 0.23 μB. So one of the two isn't converged, or they are in different states. For that reason its figures, which follow, don't count as the crystal's values. States at the Fermi level, per eV and per atom of each element: Sr 4d 0.002, Y 4d 0.005, Cu 3d 0.156, Fe 3d 0.011 and O 2p 0.061. So the states there are 1% Y 4d, 45% Cu 3d, 48% O 2p and 6% in other orbitals. All the states, of both spins, per eV and atom: 0.070 at the Fermi level. Below it they average 0.154 over 0.3 eV and 0.703 over 1.5 eV, and above it 0.088 and 0.144. Within 1.5 eV of the Fermi level, and averaged over about 0.1 eV, that density is highest (1.46) at −1.35 eV, and stays above half of that from −2.33 to −0.88 eV, which reaches beyond those 1.5 eV. It is lowest (0.057) at +0.05 eV. The U lowers the filled states of the shell that it acts on and raises the empty ones, so these figures depend on its size.", "The remaining notes are on the crystal's structure and ground state.", "The electrons with a U may settle in several states, and this is the lowest that a search found in this cell.", "The crystal comes out as a metal with its U, which suits insulators: a U favours moments, and an order of charges or orbitals that would open a gap can be missed."]}, "run_times": {"this_property": ["Our DFT code, r²SCAN+U single point with density of states, with its SCF unconverged, 3 runs (80 atoms, 600-point k-mesh for the density of states, spin-polarised): from 24 min (100 k-points) to 64 min (320 k-points) on 32 vCPUs (Intel Xeon), summing to 1.9 h.", "Our DFT code, r²SCAN+U single point with density of states, 4 runs (80 atoms, 600-point k-mesh for the density of states, spin-polarised): from 64 min to 2.6 h (both of those: 320 k-points) on 32 vCPUs (Intel Xeon), summing to 5.9 h.", "Our DFT code, r²SCAN+U single point with density of states, out of memory (80 atoms, 320 k-points, 600-point k-mesh for the density of states, spin-polarised): 18 s on 32 vCPUs (Intel Xeon).", "Together these used 253 vCPU-hours.", "Of these, the runs added for the analysis of the shells (methods run: r²SCAN+U) used 170 vCPU-hours.", "Of these, the runs added for the analysis of the Fermi level (methods run: r²SCAN+U) used 83 vCPU-hours.", "A calculation may also rest on runs that weren't added for it."]}}